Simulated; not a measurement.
{"formula": "Ca6Rh2Ag", "space_group": "Immm", "property": "magnetic ground state among collinear orders", "method": {"name": "r²SCAN", "program": "dft", "known_error": "On metals with no moment on V to Ni or in an f shell in our tests, it told rightly whether a magnet has a net moment or is an antiferromagnet in 4 of 7, gave moments to 7 of 18 that have no magnetic order, and made weak magnets' moments several times too large. Its competing phases and elements may have used any of our builds. Put on one zero, their energies agreed within 0.13 meV per atom in nine of ten, but about one magnetic run in fifty ended in another state."}, "notes": ["The moments are spins alone, and a site's is that within a sphere whose radius is about 0.4 of its atom's shortest bond.", "A label such as Rh2 counts that element's sites, in the structure's order.", "The polarisation is averaged over about 0.1 eV."], "caution": "Some of these results are doubtful; see the notes after them.", "structure": {"cell": {"a": 9.606, "b": 9.665, "c": 10.794}, "sites": [["Ca", "8l", 0, 0.301, 0.2424], ["Ca", "8m", 0.1755, 0, 0.1602], ["Ca", "8n", 0.2881, 0.3226, 0], ["Rh", "4g", 0, 0.1918, 0], ["Rh", "4i", 0, 0, 0.3759], ["Ag", "2b", 0, 0.5, 0.5], ["Ag", "2d", 0.5, 0, 0.5]], "relaxed_in": "r²SCAN", "starting_structure": "a calculated one from the Alexandria database"}, "values": {"magnetic_order": "ferromagnetic", "kind_of_order_is_decided_in_this_method": true, "net_moment_μB_per_formula_unit": 0.51, "magnetisation_T": 0.024, "site_moments_μB": {"Rh2": 0.12}, "spin_polarisation_at_fermi_level_percent": 8, "list_of_orders": [{"order": "parallel spins", "energy_meV_per_magnetic_atom": 0}, {"order": "no moments", "energy_meV_per_magnetic_atom": 7.9}]}, "ground_state": {"method": "r²SCAN", "program": "dft", "energy_above_hull_meV_per_atom": 24}, "notes_on_the_results": {"notes": ["By their coarse meshes of k-points, the list's energies can be several meV off.", "DFT often gives a metal weak moments that the real one lacks, so this one's may not be real.", "This is the lowest state found from six collinear starts. The list's distances and energies, per magnetic atom, are from rougher runs with fewer k-points, on the structure relaxed from parallel spins. With the full k-points, and relaxed only where that promised a gain, the best other state lies 8.1 meV per magnetic atom higher. Most of the moment lies outside the spheres of the atoms that count as magnetic, so these energies aren't couplings between those atoms' spins. The atoms that count as magnetic here are half of the Rh."]}}